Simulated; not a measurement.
{"formula": "HgGeSe", "space_group": "P2_1/m", "property": "optical response and colour of a metal", "method": {"name": "r²SCAN+rVV10", "program": "dft", "known_error": "In our tests on 21 metals, its reflectance near 633 nm missed the measured one by 4 percentage points in the median, but by 19 to 28 in copper, TiN and AuAl₂, and in an earlier test by 38 in VN."}, "notes": ["The spectrum is that of independent particles, without local fields or spin–orbit coupling. The free electrons' damping isn't calculated, but taken as 0.1 eV. The transitions between bands are smeared by 0.1 eV, and their lifetimes, which would smooth peaks and dips, are left out.", "A reflectance is a flat surface's at normal incidence, and the colour is that of its mirror reflection in daylight. They and ε are means over polarisations. The film is free-standing and has that mean ε, and the sunlight is AM1.5G. The sphere is far smaller than the wavelength, and a value for a range is a mean over photon energy.", "The lowest plasmon is taken as the first energy at which ε₁ rises through zero with an ε₂ under 2, or under 5 if that zero is sharp. The strongest peak of energy loss can lie far higher. Over 8 eV ε₁ often grazes zero, so the plasmon can be many eV wide, and another zero could have counted. Its energy hasn't been tested against measurement."], "caution": "The crystal's structure or ground state is in some doubt; see the notes after the results.", "structure": {"cell": {"a": 4.224, "b": 3.904, "c": 8.849, "beta": 89.88}, "sites": [["Hg", "2e", 0.2521, 0.25, 0.474], ["Ge", "2e", 0.1779, 0.25, 0.1488], ["Se", "2e", 0.232, 0.25, 0.8503]], "relaxed_in": "r²SCAN+rVV10", "starting_structure": "a calculated one from the Alexandria database"}, "values": {"unscreened_plasma_energy_of_free_electrons_eV": 3.18, "least_unscreened_plasma_energy_over_polarisations_eV": 2.42, "polarisation_of_plasmon_and_onset": "in the direction in which the crystal conducts best", "lowest_plasmon_eV": 14.84, "interband_onset_eV": null, "reflectance_percent": {"450 nm": 53, "550 nm": 52, "633 nm": 50, "650 nm": 50}, "permittivity_at_633_nm": {"ε1": 10, "ε2": 22}, "interband_ε2": {"0.5 eV": 6.1, "0.75 eV": 15, "1 eV": 28, "1.25 eV": 22, "1.5 eV": 22, "2 eV": 22, "3 eV": 21, "5 eV": 5.6}, "colour_CIELAB": {"L*": 77, "a*": -2, "b*": -1, "C*": 2}, "sunlight_absorbed_by_an_opaque_piece_percent": 48, "daylight_through_a_10_nm_film_percent": 19, "width_of_hyperbolic_range_eV": 0.07, "absorption_of_a_small_sphere_in_water_um2_per_um3": {"400 to 700 nm": 10, "700 to 1350 nm": 4.1}, "mean_interband_ε2_from_800_to_2500_nm": 20}, "ground_state": {"method": "r²SCAN+rVV10", "program": "dft", "energy_above_hull_meV_per_atom": 70, "magnetic_order": "none"}, "notes_on_the_results": {"notes": ["The free electrons' plasma energy is 3.18 eV (3.5 at 8° from a, 3.5 along b and 2.4 nearly perpendicular to the ab plane). The plasmon is given for light polarised in the direction in which the crystal conducts best. That polarisation's ε₁ first rises through zero at 0.60 eV, but with an ε₂ of 16 that is too damped to count as a plasmon. The lowest zero that is sharp, or has little loss, is the plasmon at 14.84 eV.", "Up to 8 eV, the mean ε₂ of the transitions between bands has local peaks of 29 at 1.0 eV and 25 at 2.4 eV. For light polarised in the direction in which the crystal conducts best, the ε₂ of the transitions between bands is already over 1 at 0.3 eV, the lowest energy that is looked at, so no onset is given. A clear window, in which it stays under 1 just above the plasmon, is looked for only where the plasmon lies under 5 eV.", "At 633 nm, by axis, ε is 6.5 + 20i at 39° from a, 9.8 + 29i along b and 14 + 17i at 39° from c. Depending on the polarisation, the reflectance runs from 46 to 56%, a contrast of 10 points.", "The absorption of a small sphere of it in water has no strong, clear peak between 0.5 and 5 eV, but rises to 92 μm² per μm³ by 5 eV. The sphere's plasmon needs ε₁ near −3.5 and a small ε₂.", "From 0.43 eV to 0.50 eV the crystal is hyperbolic: ε₁ is negative for one polarisation and positive for another, and in both larger in size than ε₂. The loss matters least at 0.46 eV, where ε is −22 + 16i along b and 16 + 11i along c. Its lower end is set by the positive ε₁, and just beyond it ε is 10 + 12i nearly perpendicular to the ab plane. Its upper end is set by the negative ε₁, and just beyond it ε is −13 + 14i along b.", "The remaining notes are on the crystal's structure and ground state.", "The crystal's relaxation moved far from the starting structure."]}, "run_times": {"this_property": ["r²SCAN+rVV10 single point with independent-particle optics (6 atoms, 432 k-points, 42 empty bands): 56 min on 4 vCPUs (AMD EPYC)."]}}